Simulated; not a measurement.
{"formula": "AlP", "crystal": "AlP", "space_group": "F-43m", "property": "how much a point defect lowers the lattice thermal conductivity", "of": {"defect": "Sb on Al's site", "site": "4a (0, 0, 0)", "charge": 2, "unpaired_electrons": 0, "guest's_distance_from_that_site_in_r²SCAN_Å": 0.0, "masses_amu": {"Sb": 121.8, "Al": 27.0}, "1e20_per_cm3_as_percent_of_the_atoms": 0.2}, "series": ["Defects on Al's site in AlP, at a charge of +2, as scatterers of heat", "Sb on Al's site in AlP, at each charge, as a scatterer of heat", "Sb on Al's site in different crystals, at a charge of +2, as a scatterer of heat"], "method": {"programs": "VASP 6.6.1 for the forces, phono3py 4.13 for three-phonon scattering and the Boltzmann equation, FourPhonon 1.3 for four-phonon scattering, and our own scripts for the sum over the three lowest branches, isotope scattering (by Tamura's formula), relaxations, force constants and T-matrix", "steps": ["The defect's spin and starting structure were taken from a separate search of ours in VASP, among several structures. By that search's energies in r²SCAN, set against HSE06's band edges, this is its stable charge for Fermi levels from 0 to 1.21 eV above the valence-band top, in a gap of 2.28 eV.", "It was relaxed in r²SCAN in supercells of 64 and 216 sites, and from r²SCAN's structure in HSE06 and in PBEsol in 64, each at that method's own lattice constants, in a uniform background charge. Since one k-point can distort a defect in the small supercell, r²SCAN relaxed it there with 4 symmetric ones, and the force that one alone then leaves was taken out of the other two methods' relaxations. Its distances and stretching constants are given for the large supercell in r²SCAN, and for the small one in the other two.", "In each of those, force constants were calculated for the guest and its first neighbours, and for any far-moved or spin-bearing atoms and their neighbours, by moves of ±0.02 Å, with symmetry used for equivalent atoms. In r²SCAN's small supercell that was done for the nearest 17 atoms, out to about the second neighbours, and every method takes the outer ones' part from there. HSE06 and PBEsol take the change from the small supercell to the large one from r²SCAN. Further out, to about 11 Å, the change in the force constants comes from the defect's strain and the pure crystal's third-order constants.", "Each phonon's rate of scattering is the T-matrix's, which holds to all orders for one defect in an endless crystal (after Mingo and others, 2010). It's averaged over the defect's orientations, multiplied by the concentration, and added to the phonon's other rates. A rate that is given for a frequency is a weighted mean over the phonons within about 12% of it, each scaled to it as the fourth power (or within about 20% and as the square, for the pure crystal's). So near a sharp resonance it can be far from the rate at that very frequency. Mass and bonds interfere, so their separate parts don't add up to the whole. A resonance here is a frequency at which one scattering channel's phase shift rises through an odd multiple of π/2, where that channel scatters as strongly as it can. It may be sharp or very broad, and is counted only if the shift goes on by at least 0.1π before it falls back. The shifts are found with the crystal's spectrum smoothed over about 0.2% of its highest frequency, so a resonance that needs a sharper feature of that spectrum, such as a flat band's edge, isn't counted. In 200 tests on coarser grids of frequencies and wavevectors, 96% gave the same result within 3%. In the others the lowest resonance moved by up to 60%, or was found on only one grid.", "The pure crystal was relaxed in each method, at 0 K and with no thermal expansion. HSE06's was relaxed in r²SCAN with the hybrid's change in the forces and stress added, as found in a supercell of 64 atoms.", "Its harmonic force constants come from moving each atom by ±0.02 Å, in r²SCAN in a supercell of 216 atoms. HSE06's and PBEsol's are those, plus the method's own difference from r²SCAN in 64 atoms. Each supercell has one k-point, away from Γ, and a cutoff of 420 eV. The dipoles' long-range part has VASP's Born charges in PBEsol, and the electronic permittivity in r²SCAN from our DFT code. It's multiplied by 1.00 in HSE06 and 0.90 in PBEsol, as fitted to their distant force constants.", "Its third- and fourth-order constants were fitted to the forces in small, randomly shaken supercells, in r²SCAN and in PBEsol. HSE06 has no fit of its own. It takes r²SCAN's, with the third order multiplied by 1.00, the ratio of the two methods' cubic forces in one shaken supercell.", "The conductivity is the lattice's alone, with three-phonon, four-phonon and natural isotope scattering, and is a mean over directions unless one is named. Relaxation times were summed over a mesh of 29,791 wavevectors, except in the three lowest branches, which our own script summed over 6,000 distinct ones that crowd towards Γ. There the three- and four-phonon rates are interpolated, with the three-phonon ones near Γ calculated on meshes two and four times as fine. For longer waves than were calculated, both are taken to fall as the square of the frequency. What the full solution of the Boltzmann equation adds to the relaxation times' result was taken from a mesh of 9,261 wavevectors, and the tunnelling between branches was added."], "known_error": "This method missed our pass mark against measurements at 300 K. For 11 impurities that give few free carriers, r²SCAN's added thermal resistivity is typically off by a factor of 1.6, either way, where the mark was 1.5. The worst three are off by 2.5 to 3, and the conductivity itself typically by 22%. Of 21 pairs of their samples that differ clearly, 15 are in the right order. A twelfth impurity gave no result. It's much worse for dopants that give free carriers. For five in Si, 3C-SiC and GaN, the measured added resistivity is typically four times r²SCAN's, and can be far more, probably because the carriers' own scattering is left out. So these values aren't those of a crystal with that many free carriers. The change in the force constants is cut off beyond the nearest atoms, in every method alike. Against r²SCAN's own forces for a frozen sound wave, on ten dopants, that put the bonds' part of the scattering off by about 10% in the middle of the acoustic band, and by a typical factor of 1.5 (2.7 at worst) at the lowest frequencies tested, either way. Against published calculations of 12 defects, r²SCAN's added resistivity is within 40% for nine. For three shallow dopants it's about two to four times smaller than theirs, which we haven't explained."}, "results": {"r²SCAN": {"mean_conductivity_at_300_K_without_free_carriers_W_per_m_K": {"pure": 107, "1e17 per cm³": 107, "1e18 per cm³": 104, "1e19 per cm³": 85.0, "1e20 per cm³": 44.0, "1e21 per cm³": 15.0}, "defects_per_cm3_that_lower_it_by": {"a tenth": 3.5e+18, "half": 6e+19}, "with_1e20_defects_per_cm3": {"fall_at_300_K_percent": 59, "added_thermal_resistivity_at_300_K_m_K_per_kW": 13, "conductivity_at_300_K_with_part_of_the_scattering_W_per_m_K": {"the change of mass alone": 47.7, "the change of the bonds alone": 87.2}, "other_conductivities_W_per_m_K": {"at 200 K": {"pure": 195, "with_defects": 60.3}, "at 400 K": {"pure": 73.8, "with_defects": 35.5}, "at 600 K": {"pure": 44.3, "with_defects": 25.7}, "with boundaries that limit free paths to 20 nm, at 300 K": {"pure": 14.5, "with_defects": 10.5}, "with boundaries that limit free paths to 100 nm, at 300 K": {"pure": 37.5, "with_defects": 19.8}, "with boundaries that limit free paths to 1000 nm, at 300 K": {"pure": 76.3, "with_defects": 30.0}}, "below_which_half_of_the_heat_is_carried_by_relaxation_times_at_300_K": {"frequency_THz": {"pure": 3.4}, "free_path_nm": {"pure": 190}}, "mean_scattering_rates_of_phonons_at_300_K_per_ns": {"1 THz": {"by_the_defects": 0.53, "by_their_mass_alone": 0.52, "by_their_bonds_alone": 0.021, "in_the_pure_crystal": 2.7}, "1.5 THz": {"by_the_defects": 4.0, "by_their_mass_alone": 4.0, "by_their_bonds_alone": 0.15, "in_the_pure_crystal": 5.5}, "2 THz": {"by_the_defects": 25, "by_their_mass_alone": 28, "by_their_bonds_alone": 0.54, "in_the_pure_crystal": 6.9}, "3 THz": {"by_the_defects": 230, "by_their_mass_alone": 220, "by_their_bonds_alone": 4.0, "in_the_pure_crystal": 25}, "4 THz": {"by_the_defects": 96, "by_their_mass_alone": 73, "by_their_bonds_alone": 26, "in_the_pure_crystal": 40}, "6 THz": {"by_the_defects": 64, "by_their_mass_alone": 58, "by_their_bonds_alone": 17, "in_the_pure_crystal": 56}}}, "lowest_resonance": {"frequency_THz": 2.9}, "the_guest's_neighbours": [{"to": "4 P", "distance_Å": 2.51, "stretching_constant_eV_per_Å2": 7.0}], "Al's_neighbours_in_the_pure_crystal": [{"to": "4 P", "distance_Å": 2.37, "stretching_constant_eV_per_Å2": 6.3}], "principal_stiffnesses_against_moving_that_atom_alone_eV_per_Å2": {"Sb": [13.5, 13.5, 13.5], "Al in the pure crystal": [11.3, 11.3, 11.3]}}, "HSE06": {"mean_conductivity_at_300_K_without_free_carriers_W_per_m_K": {"pure": 107, "1e17 per cm³": 107, "1e18 per cm³": 103, "1e19 per cm³": 84.5, "1e20 per cm³": 44.4, "1e21 per cm³": 15.3}, "defects_per_cm3_that_lower_it_by": {"a tenth": 3.4e+18, "half": 6.1e+19}, "with_1e20_defects_per_cm3": {"fall_at_300_K_percent": 59, "added_thermal_resistivity_at_300_K_m_K_per_kW": 13, "conductivity_at_300_K_with_part_of_the_scattering_W_per_m_K": {"the change of mass alone": 47.7, "the change of the bonds alone": 88.3}, "other_conductivities_W_per_m_K": {"at 200 K": {"pure": 194, "with_defects": 61.0}, "at 400 K": {"pure": 73.2, "with_defects": 35.6}, "at 600 K": {"pure": 44.3, "with_defects": 25.8}, "with boundaries that limit free paths to 20 nm, at 300 K": {"pure": 14.3, "with_defects": 10.4}, "with boundaries that limit free paths to 100 nm, at 300 K": {"pure": 36.7, "with_defects": 19.7}, "with boundaries that limit free paths to 1000 nm, at 300 K": {"pure": 75.0, "with_defects": 29.9}}, "below_which_half_of_the_heat_is_carried_by_relaxation_times_at_300_K": {"frequency_THz": {"pure": 3.2}, "free_path_nm": {"pure": 220}}, "mean_scattering_rates_of_phonons_at_300_K_per_ns": {"1 THz": {"by_the_defects": 0.53, "by_their_mass_alone": 0.53, "by_their_bonds_alone": 0.018, "in_the_pure_crystal": 2.7}, "1.5 THz": {"by_the_defects": 3.9, "by_their_mass_alone": 4.2, "by_their_bonds_alone": 0.12, "in_the_pure_crystal": 5.5}, "2 THz": {"by_the_defects": 23, "by_their_mass_alone": 30, "by_their_bonds_alone": 0.45, "in_the_pure_crystal": 6.8}, "3 THz": {"by_the_defects": 220, "by_their_mass_alone": 200, "by_their_bonds_alone": 3.8, "in_the_pure_crystal": 24}, "4 THz": {"by_the_defects": 93, "by_their_mass_alone": 70, "by_their_bonds_alone": 25, "in_the_pure_crystal": 42}, "6 THz": {"by_the_defects": 60, "by_their_mass_alone": 56, "by_their_bonds_alone": 17, "in_the_pure_crystal": 55}}}, "lowest_resonance": {"frequency_THz": 2.9}, "the_guest's_neighbours": [{"to": "4 P", "distance_Å": 2.49, "stretching_constant_eV_per_Å2": 7.7}], "Al's_neighbours_in_the_pure_crystal": [{"to": "4 P", "distance_Å": 2.37, "stretching_constant_eV_per_Å2": 6.5}], "principal_stiffnesses_against_moving_that_atom_alone_eV_per_Å2": {"Sb": [14.4, 14.4, 14.4], "Al in the pure crystal": [11.4, 11.4, 11.4]}}, "PBEsol": {"mean_conductivity_at_300_K_without_free_carriers_W_per_m_K": {"pure": 84.3, "1e17 per cm³": 83.9, "1e18 per cm³": 80.9, "1e19 per cm³": 66.3, "1e20 per cm³": 37.7, "1e21 per cm³": 13.9}, "defects_per_cm3_that_lower_it_by": {"a tenth": 3.1e+18, "half": 7.2e+19}, "with_1e20_defects_per_cm3": {"fall_at_300_K_percent": 55, "added_thermal_resistivity_at_300_K_m_K_per_kW": 15, "conductivity_at_300_K_with_part_of_the_scattering_W_per_m_K": {"the change of mass alone": 40.6, "the change of the bonds alone": 70.6}, "other_conductivities_W_per_m_K": {"at 200 K": {"pure": 153, "with_defects": 53.2}, "at 400 K": {"pure": 57.6, "with_defects": 29.7}, "at 600 K": {"pure": 34.6, "with_defects": 21.0}, "with boundaries that limit free paths to 20 nm, at 300 K": {"pure": 12.0, "with_defects": 8.94}, "with boundaries that limit free paths to 100 nm, at 300 K": {"pure": 28.6, "with_defects": 16.4}, "with boundaries that limit free paths to 1000 nm, at 300 K": {"pure": 57.2, "with_defects": 24.8}}, "below_which_half_of_the_heat_is_carried_by_relaxation_times_at_300_K": {"frequency_THz": {"pure": 2.6}, "free_path_nm": {"pure": 310}}, "mean_scattering_rates_of_phonons_at_300_K_per_ns": {"1 THz": {"by_the_defects": 0.7, "by_their_mass_alone": 0.68, "by_their_bonds_alone": 0.031, "in_the_pure_crystal": 3.0}, "1.5 THz": {"by_the_defects": 5.8, "by_their_mass_alone": 6.0, "by_their_bonds_alone": 0.22, "in_the_pure_crystal": 6.0}, "2 THz": {"by_the_defects": 44, "by_their_mass_alone": 57, "by_their_bonds_alone": 0.8, "in_the_pure_crystal": 7.8}, "3 THz": {"by_the_defects": 120, "by_their_mass_alone": 100, "by_their_bonds_alone": 13, "in_the_pure_crystal": 37}, "4 THz": {"by_the_defects": 89, "by_their_mass_alone": 48, "by_their_bonds_alone": 52, "in_the_pure_crystal": 71}, "6 THz": {"by_the_defects": 49, "by_their_mass_alone": 40, "by_their_bonds_alone": 19, "in_the_pure_crystal": 87}}}, "lowest_resonance": {"frequency_THz": 2.6}, "the_guest's_neighbours": [{"to": "4 P", "distance_Å": 2.51, "stretching_constant_eV_per_Å2": 7.0}], "Al's_neighbours_in_the_pure_crystal": [{"to": "4 P", "distance_Å": 2.37, "stretching_constant_eV_per_Å2": 6.3}], "principal_stiffnesses_against_moving_that_atom_alone_eV_per_Å2": {"Sb": [12.8, 12.8, 12.8], "Al in the pure crystal": [10.8, 10.8, 10.8]}}}, "agreement": "At 300 K, 1e20 of these defects per cm³ lower the mean conductivity by 59% in r²SCAN, 59% in HSE06 and 55% in PBEsol. So the methods agree closely on the added resistivity, whose largest value is 1.11 times the smallest. Beside that of the Al that it replaces, the guest's mean stiffness is 20% higher in r²SCAN, 27% higher in HSE06 and 18% higher in PBEsol. In every method the change of mass alone scatters more than that of the bonds. The lowest resonance is at 2.9 THz in r²SCAN, 2.9 THz in HSE06 and 2.6 THz in PBEsol.", "structure": {"host": {"cell_in_Å": {"r²SCAN": {"a": 5.473}, "HSE06": {"a": 5.47}, "PBEsol": {"a": 5.471}}, "sites_in_r²SCAN": [["Al", "4a", 0.0, 0.0, 0.0], ["P", "4c", 0.25, 0.25, 0.25]], "starting_structure": "a measured one from the Crystallography Open Database"}, "the_guest's_place_in_r²SCAN_as_fractions_of_the_cell": [0.0, 0.0, 0.0], "nearby_atoms_in_r²SCAN_in_Å_from_the_guest_with_x_along_a_and_y_in_the_plane_of_a_and_b": [["Sb", 0.0, 0.0, 0.0], ["P", 1.45, 1.45, 1.44], ["P", -1.44, 1.45, -1.45], ["P", 1.45, -1.44, -1.45], ["P", -1.45, -1.45, 1.45], ["Al", -2.79, -0.05, -2.79], ["Al", 2.79, -0.05, 2.79], ["Al", 2.79, -2.79, 0.05], ["Al", -0.05, -2.79, -2.79], ["Al", -2.79, 2.79, 0.05], ["Al", -0.05, 2.79, 2.79], ["Al", 2.79, 2.79, -0.05], ["Al", -2.79, -2.79, -0.05], ["Al", 0.05, 2.79, -2.79], ["Al", 0.05, -2.79, 2.79], ["Al", 2.79, 0.05, -2.79], ["Al", -2.79, 0.05, 2.79]]}, "notes": {"on all the methods": ["These values are for this defect alone, spread at random, with no clusters or precipitates. The higher concentrations may be far more than the crystal can dissolve.", "A charged defect comes with free carriers or with other defects that balance its charge, and their own scattering is left out, as is any heat that carriers conduct. For a shallow dopant, the free carriers can scatter more than the dopant does.", "The charge's pull on the ions is included only within the supercell. In 16 tests in r²SCAN, carrying it on to 11 Å by Coulomb's law typically raised the added resistivity by about 10% (from −4 to +21%), so it's probably a little low here, unless other charges screen that pull. The rates at the lowest frequencies typically rose by half, and at most nearly threefold, while some others fell. In 56 more tests it moved the lowest resonance by over 10% in about a tenth, and at most by a factor of two.", "Spin–orbit coupling is left out.", "In r²SCAN, the added resistivity at 1e20 per cm³ changes by 0.16% without the finest mesh of wavevectors, by relaxation times, and by 4.4% if the second neighbours' own force constants come from the strain alone.", "The pure crystal's own force constants and scattering rates were calculated once beforehand, in 86 core-hours, which the runs below leave out.", "VASP prints its BRMIX warning once in a charged cell's first, rough run, since that starts from neutral atoms' density. That one is harmless."]}, "run_times": ["r²SCAN relaxation in VASP, 2 runs (64 to 216 atoms): 293 to 932 s each on 32 vCPUs (AMD EPYC, Intel Xeon).", "r²SCAN relaxation in VASP (64 atoms): 49 s on 16 vCPUs (AMD EPYC).", "r²SCAN force constants in VASP (64 atoms): 409 s on 16 vCPUs (AMD EPYC).", "the change in the force constants, and the supercell's stability, 4 runs: 2 to 3 s each on 4 vCPUs (AMD EPYC, Intel Xeon).", "r²SCAN force constants in VASP, 2 runs (216 atoms): 788 to 1,082 s each on 32 vCPUs (AMD EPYC).", "the T-matrix, and the Boltzmann equation in phono3py, 3 runs: 340 to 460 s each on 16 vCPUs (AMD EPYC).", "the scattering's phase shifts, for any resonances, 3 runs: 83 to 91 s each on 16 vCPUs (Intel Xeon).", "HSE06 relaxation in VASP (64 atoms): 287 s on 16 vCPUs (AMD EPYC).", "HSE06 force constants in VASP (64 atoms): 788 s on 16 vCPUs (Intel Xeon).", "PBEsol relaxation in VASP (64 atoms): 38 s on 16 vCPUs (AMD EPYC).", "PBEsol force constants in VASP (64 atoms): 148 s on 16 vCPUs (AMD EPYC)."]}